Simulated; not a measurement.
{"formula": "Y2ScAlO6", "space_group": "P2_1/c", "property": "Bader charges", "method": {"name": "r²SCAN, with Bader's analysis of the density", "program": "our DFT code", "known_error": "In our tests on over 100 crystals, our DFT code's and VASP's mean charges of an element differed by 0.01 e in the median, and by about 0.3 e at most, in perchlorates, where our DFT code's match a calculation with all the electrons."}, "notes": ["A Bader charge is not an oxidation state: in a salt it's usually smaller, and in an alloy it also counts how the atoms share the space.", "Our own script averages the atoms' charges, and gives any maximum of the density on a bond between two like atoms of a non-metal or metalloid to those atoms.", "The remaining notes are on the crystal's structure and ground state.", "The gap in r²SCAN is typically 20 to 30% too narrow, by our tests."], "values": {"mean_charges_e": {"Y": 2.23, "Sc": 2.05, "Al": 2.59, "O": -1.52}, "mean_basin_volumes_Å3": {"Y": 12.1, "Sc": 7.9, "Al": 3.2, "O": 12.8}}, "structure": {"cell": {"a": 5.293, "b": 5.548, "c": 9.266, "beta": 124.55}, "sites": [["Y", "4e", 0.2666, 0.062, 0.7498], ["Sc", "2a", 0, 0, 0], ["Al", "2d", 0.5, 0, 0.5], ["O", "4e", 0.1537, 0.039, 0.2617], ["O", "4e", 0.2624, 0.6884, 0.0544], ["O", "4e", 0.3736, 0.2083, 0.0584]], "relaxed_in": "r²SCAN", "starting_structure": "a calculated one from the Alexandria database"}, "ground_state": {"method": "r²SCAN", "program": "our DFT code", "energy_above_hull_meV_per_atom": 31, "magnetic_order": "none"}, "run_times": {"this_property": ["Our DFT code, r²SCAN single point with Bader charges (20 atoms, 200 k-points): 11 s on 16 vCPUs (AMD EPYC)."]}}